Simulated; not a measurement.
{"subject": "Diffusion of one Cu adatom on Ru(10-10)", "series": ["Adatoms on Ru(10-10), in which the adatom changes", "Cu adatoms on metals' hcp (10-10) faces, in which the substrate's metal changes"], "substrate": "The cell has Ru₆₄ and one adatom, in 10.76 × 8.49 Å at 90°, and is 23.3 Å high. It was cut from the hcp crystal (a = 2.691 Å in PBEsol, and r²SCAN+rVV10's c/a of 1.577), with close-packed rows along x, and its lowest 24 atoms are held. The clean slab was relaxed in each semilocal method, also from one random shake, which found nothing lower by over 0.02 eV. No other reconstruction was tried, whatever the real face does.", "method": {"PBEsol": "Plane-wave PAW in the DFT code, with a cutoff of 420 eV (the middle of a smooth one), 3 × 4 k-points shifted off Γ, Gaussian smearing of 0.15 eV extrapolated to zero, and a dipole correction. Sites and saddles were run without spin, unless a test of each found a lower magnetic state. Each site and saddle is converged to 0.03 eV/Å on DFT's own forces, and each saddle's DFT curvature along its path is negative or nearly zero, unless a doubt says otherwise. Forces had an SCF tolerance of 1e-6 eV an atom, which is looser than the default. Each energy had the default, and the program's search for lower electronic states. In a magnetic slab that search keeps the order of the slab's moments.", "r²SCAN+rVV10": "Converged in the same way at its own lattice constant (+0.2%), with a cutoff of 450 eV. Its points began at PBEsol's, and it had no search of its own for other sites or paths.", "RPBE": "Converged in the same way at its own lattice constant (+1.6%), with a cutoff of 420 eV. Its points began at PBEsol's, and it had no search of its own for other sites or paths.", "search": "The learned potential PET-MAD-S v1.6.0 and then PET-OMAD-S v1.0.0, corrected to this case's 20 PBEsol points, proposed the structures. From 10 unlike places it found 1 site and traced 2 paths between sites, and 1 exchange with one surface atom, of which DFT followed the lowest if it came within about 0.6 eV of the hops. Every energy here is DFT's, but which sites a saddle joins, and the stability of each point in other directions, rest on that corrected potential. An exchange that DFT didn't follow can still end far below the adatom's lowest site.", "left_out": "The energies have no zero-point or thermal part, and no spin–orbit coupling. The cell is neutral, and the surface has no defects but those named."}, "known_errors": ["Against 87 measured barriers on flat faces, mostly of metals, r²SCAN+rVV10's median error is 26% (0.08 eV), more often too high than too low, which misses our mark of 20%. Between cases that share an adatom or a substrate and differ by over 0.1 eV, it has the right order in 169 of 186 pairs, with a mean error of 47% of the mean difference. The measurements have errors too, and those of different laboratories sometimes differ severalfold. On the 67 that all three have, the median errors are 25% in r²SCAN+rVV10, 26% in PBEsol and 19% in RPBE.", "Against 26 measured adsorption energies of metal atoms, nearly all on metals, r²SCAN+rVV10's median error is 26% (0.53 eV; always guessing the measured median gives 15%), and it binds too strongly in 21. That misses our mark of 10%.", "A harder search from other starts, begun on another potential, was made for 24 random cases of this sort. It changed none of 31 barriers by over 0.03 eV, and 2 more had a value in only one of the searches. Rearranged structures are only met by chance, and it met one over 0.1 eV below the usual search's lowest in 1 of those cases. In one its lowest site was 1.6 eV (20%) higher.", "In 15 random cases on flat metals, two more layers with a finer k-mesh and more vacuum changed barriers by a mean of 0.01 eV (2% of their mean size) and at most 0.03 eV, and adsorption energies by a mean of 0.04 eV (1% or less of their mean size) and at most 0.14 eV. In 1 case the larger cell gave no barrier. In one more the two cells' lowest sites were unlike structures, 2.8 eV apart.", "In 11 random cases on flat metals, a wider cell changed barriers by a mean of 0.01 eV (3% of their mean size) and at most 0.07 eV, and adsorption energies by a mean of 0.04 eV (1% of their mean size) and at most 0.11 eV. In one more the two cells' lowest sites were unlike structures, 1.1 eV apart."], "meanings": "An adsorption energy is from the clean slab and the free atom, and is negative where the atom binds. A barrier for hopping is the highest saddle on the lowest route that was found from the adatom's lowest site to a copy of it, less that site's energy. A structure counts as rearranged, and not as a site, if an atom of the slab has left its place, or if the adatom lies over 2 Å below where it would touch the slab from above (by covalent radii).", "doubts": ["Some of these results are doubtful; see the notes after them."], "energies_eV": {"barrier for hopping, in the easiest direction": {"PBEsol": 0.299, "r²SCAN+rVV10": 0.278, "RPBE": 0.25}, "barrier for hopping, in any other direction": {"PBEsol": 0.846, "r²SCAN+rVV10": 0.856, "RPBE": 0.65}, "adsorption energy": {"PBEsol": -3.969, "r²SCAN+rVV10": -3.99, "RPBE": -3.049}}, "agreement_between_methods": ["The barrier for hopping spans 0.049 eV among these 3 methods, or 18% of their mean size.", "The adsorption energy spans 0.941 eV among these 3 methods, or 26% of their mean size.", "They agree on the sign of each energy that more than one of them gives."], "rates_per_second": {"about": "At 25, 100, 250 and 400 °C, for crossing one copy of that saddle from the site that its barrier counts from, by transition-state theory with no tunnelling or recrossing. Every method takes PBEsol's prefactors, which treat the adatom alone, on a held slab, as a quantum harmonic oscillator. The prefactors haven't been checked against measurements, and an error of 0.1 eV in a barrier changes a rate 49-fold at 25 °C and 5.6-fold at 400 °C.", "hopping, in the easiest direction": {"prefactor": "5.3e12, 5.2e12, 5.2e12, 5.2e12 (from vibrations of 2.5, 3.5 and 6.0 THz at the site, and 1.6 and 6.5 THz across the saddle)", "PBEsol": "4.6e7, 4.8e8, 6.9e9, 3.0e10", "r²SCAN+rVV10": "1.1e8, 9.2e8, 1.1e10, 4.3e10", "RPBE": "3.1e8, 2.2e9, 2.0e10, 7.0e10", "fastest_over_slowest": "6.7, 4.6, 3, 2.3"}, "hopping, in any other direction": {"prefactor": "3.0e12, 3.0e12, 3.0e12, 3.0e12 (from vibrations of 2.5, 3.5 and 6.0 THz at the site, and 3.1 and 5.8 THz across the saddle)", "PBEsol": "1.5e-2, 1.1e1, 2.1e4, 1.4e6", "r²SCAN+rVV10": "1.0e-2, 8.2e0, 1.7e4, 1.2e6", "RPBE": "3.1e1, 5.0e3, 1.6e6, 4.1e7", "fastest_over_slowest": "3.0e3, 6.1e2, 96, 35"}}, "routes_in_PBEsol": {"barrier for hopping, in the easiest direction": "The route runs along the close-packed rows. On the corrected potential the route has 1 move, of 2.7 Å, and advances by (2.7, 0.0) Å.", "barrier for hopping, in any other direction": "The route runs across the close-packed rows. On the corrected potential the route has 1 move, of 4.2 Å, and advances by (0.0, 4.2) Å."}, "sites_and_saddles_in_PBEsol": {"lowest site": {"place": "a long bridge, in the trough", "nearest_neighbours_A": "2 Ru at 2.51, 2 Ru at 2.57", "height_over_the_clean_slab's_outermost_atom_A": 1.43, "most_displaced_atom_of_the_slab": "Ru, by 0.03 Å", "adatom's_Bader_charge_e": 0.06, "adatom's_Hirshfeld_moment_muB": 0.0, "change_in_the_work_function_eV": -0.17, "atoms_around_the_adatom_A": "Cu 0.00 0.00 0.00; Ru 1.37 0.00 -2.10; Ru -1.37 0.00 -2.10; Ru 0.00 2.15 -1.41; Ru 0.00 -2.15 -1.41; Ru 2.69 2.12 -1.42; Ru 2.69 -2.12 -1.42; Ru -2.69 2.12 -1.42; Ru -2.69 -2.12 -1.42"}, "saddle of the hop in the easiest direction": {"energy_over_the_lowest_site_eV": 0.299, "place": "0.3 Å from a hollow of the trough", "nearest_neighbours_A": "1 Ru at 2.33, 2 Ru at 2.68", "height_over_the_clean_slab's_outermost_atom_A": 1.54, "most_displaced_atom_of_the_slab": "Ru, by 0.11 Å", "adatom's_Bader_charge_e": 0.06, "adatom's_Hirshfeld_moment_muB": 0.0, "change_in_the_work_function_eV": -0.19, "adatom's_rough_share_of_the_motion_along_the_path": 0.98, "atoms_around_the_adatom_A": "Cu 0.00 0.00 0.00; Ru 0.00 0.36 -2.30; Ru 1.32 -1.79 -1.51; Ru -1.32 -1.79 -1.51; Ru 1.33 2.44 -1.51; Ru -1.33 2.44 -1.51; Ru 2.70 0.33 -2.19; Ru -2.70 0.33 -2.19; Ru 0.00 -1.80 -3.75"}, "saddle of the hop in another direction": {"energy_over_the_lowest_site_eV": 0.846, "place": "a short bridge, on a row", "nearest_neighbours_A": "2 Ru at 2.43", "height_over_the_clean_slab's_outermost_atom_A": 2.03, "most_displaced_atom_of_the_slab": "Ru, by 0.03 Å", "adatom's_Bader_charge_e": 0.05, "adatom's_Hirshfeld_moment_muB": 0.0, "change_in_the_work_function_eV": -0.31, "adatom's_rough_share_of_the_motion_along_the_path": 0.98, "atoms_around_the_adatom_A": "Cu 0.00 0.00 0.00; Ru -1.36 0.00 -2.01; Ru 1.36 0.00 -2.01; Ru 0.00 -2.11 -2.68; Ru 0.00 2.11 -2.68; Ru 0.00 0.00 -4.24"}}, "clean_surface": {"work_function_eV": {"PBEsol": 4.86, "r²SCAN+rVV10": 4.87, "RPBE": 4.57}, "top_layer's_d_band_centre_from_the_Fermi_level_eV": {"PBEsol": {"Ru": -1.56}}, "largest_Hirshfeld_moment_of_an_atom_muB": {"PBEsol": 0.0, "r²SCAN+rVV10": 0.99, "RPBE": 0.15}}, "free_atom": {"moment_muB": {"PBEsol": 1.0, "r²SCAN+rVV10": 1.0, "RPBE": 1.0}}, "notes_on_the_results": {"doubts": ["For the lowest site, saddle of the hop in the easiest direction, saddle of the hop in another direction and clean slab, the program warned in RPBE that it couldn't confirm the electronic state as the lowest.", "The clean slab is magnetic in r²SCAN+rVV10 (up to 0.99 μB on an atom) and RPBE (up to 0.15 μB on an atom), but not in PBEsol. That magnetism may be an error of the functional, which its values then carry."]}, "run_times": ["r²SCAN+rVV10 relaxation of a bulk metal in the DFT code (2 atoms): 12 s on 8 vCPUs (AMD EPYC).", "r²SCAN+rVV10 relaxation of a clean slab (64 atoms): 2,455 s on 16 vCPUs (AMD EPYC).", "PBEsol relaxation of a bulk metal in the DFT code (2 atoms): 8 s on 8 vCPUs (AMD EPYC).", "PBEsol relaxation of a clean slab, 2 runs (64 atoms): 76 to 280 s each on 16 vCPUs (AMD EPYC).", "search for sites and paths on the learned potential PET-MAD-S v1.6.0 (65 atoms): 146 s on 8 vCPUs (AMD EPYC).", "PBEsol single points that steer the search in the DFT code, 3 runs (65 atoms): 33 to 178 s each on 16 vCPUs (AMD EPYC, Intel Xeon).", "search for sites and paths on the learned potential PET-OMAD-S v1.0.0, corrected to the DFT points so far, 3 runs (65 atoms): 113 to 209 s each on 8 vCPUs (AMD EPYC).", "PBEsol points that settle a minimum, and its search for lower states, in the DFT code (65 atoms): 277 s on 16 vCPUs (AMD EPYC).", "PBEsol points that settle a saddle, and its search for lower states, in the DFT code, 2 runs (65 atoms): 551 to 721 s each on 16 vCPUs (AMD EPYC).", "PBEsol single point of a clean slab, with the search for lower states, in the DFT code (64 atoms): 304 s on 16 vCPUs (AMD EPYC).", "PBEsol states of a free atom in the DFT code (1 atoms): 11 s on 8 vCPUs (AMD EPYC).", "PBEsol single points for the adatom's vibrations in the DFT code, 3 runs (65 atoms): 150 to 521 s each on 16 vCPUs (AMD EPYC, Intel Xeon).", "r²SCAN+rVV10 single point of a clean slab, with the search for lower states, in the DFT code (64 atoms): 448 s on 16 vCPUs (AMD EPYC).", "r²SCAN+rVV10 states of a free atom in the DFT code (1 atoms): 31 s on 8 vCPUs (AMD EPYC).", "r²SCAN+rVV10 points that settle a minimum, and its search for lower states, in the DFT code (65 atoms): 636 s on 16 vCPUs (AMD EPYC).", "r²SCAN+rVV10 points that settle a saddle, and its search for lower states, in the DFT code, 2 runs (65 atoms): 506 to 776 s each on 16 vCPUs (AMD EPYC).", "RPBE relaxation of a bulk metal in the DFT code (2 atoms): 8 s on 8 vCPUs (AMD EPYC).", "RPBE relaxation of a clean slab, 2 runs (64 atoms): 275 to 700 s each on 16 vCPUs (AMD EPYC).", "RPBE single point of a clean slab, with the search for lower states, in the DFT code (64 atoms): 971 s on 16 vCPUs (AMD EPYC).", "RPBE states of a free atom in the DFT code (1 atoms): 11 s on 8 vCPUs (AMD EPYC).", "RPBE points that settle a minimum, and its search for lower states, in the DFT code (65 atoms): 1,519 s on 16 vCPUs (Intel Xeon).", "RPBE points that settle a saddle, and its search for lower states, in the DFT code, 2 runs (65 atoms): 752 to 2,194 s each on 16 vCPUs (AMD EPYC, Intel Xeon)."]}